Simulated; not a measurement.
{"formula": "Ca3P2", "space_group": "C2/m", "property": "phonon spectrum", "method": {"name": "harmonic phonons by finite displacements in r²SCAN+rVV10", "program": "The DFT code for the forces and phonopy 4.13 for the interpolation, with our own scripts for the force constants and sums", "known_error": "In our tests of r²SCAN on insulators without moments, the highest optical frequency at Γ, without any longitudinal shift, was typically 1.3% from the measured one (91 crystals) and the entropy at 298 K 1.2% (62), with nine in ten within about 6 and 4%, but one soft polar mode was 30% too low."}, "notes": ["The force constants are from frozen waves at 14 distinct wavevectors, on a superlattice that is at least 17 Å across.", "The LO–TO splitting is from Born charges and ε∞ found by perturbation theory with r²SCAN.", "The optical frequencies at Γ are without the shift of the longitudinal modes.", "The sums over the modes are given whether or not the crystal survives to each temperature, and leave out anharmonicity and thermal expansion.", "An instability between the calculated wavevectors could be missed, as could a weak one to a uniform strain.", "The Debye temperature is that of a Debye spectrum with the same mean frequency, and can lie far from the usual one, which rests on the sound waves.", "The dispersion's lines are in the reciprocal axes of the conventional cell, and run from Γ up to the wave that doubles the primitive cell. A point with * is interpolated, which is least sure for the lowest branches, and can make a real mode imaginary. At ζ = 0 the longitudinal modes have their shift for that direction.", "Wavevectors q are in the reciprocal axes of the conventional cell.", "The remaining notes are on the crystal's structure and ground state.", "The gap in r²SCAN+rVV10 is typically 20 to 30% too narrow, by our tests."], "values": {"has_imaginary_modes": false, "highest_frequency_cm-1": 366, "optical_frequencies_at_gamma_cm-1": [57, 86, 88, 93, 94, 113, 122, 125, 129, 137, 139, 140, 145, 149, 165, 166, 168, 169, 175, 180, 202, 206, 216, 220, 224, 228, 237, 242, 246, 248, 252, 253, 260, 261, 263, 270, 275, 278, 295, 300, 332, 342], "highest_longitudinal_frequency_at_gamma_cm-1": 366, "frequencies_at_zone_boundary_cm-1": {"q = (0, 0, 1/2)": [46, 46, 47, 48, 92, 96, 97, 101, 104, 114, 117, 126, 133, 139, 140, 142, 155, 158, 159, 163, 173, 175, 176, 198, 201, 213, 226, 227, 237, 244, 245, 246, 248, 252, 259, 263, 271, 275, 276, 278, 281, 293, 307, 342, 357], "q = (1, 0, 0)": [54, 54, 72, 75, 78, 90, 98, 102, 113, 114, 118, 123, 125, 137, 142, 143, 150, 158, 170, 171, 180, 182, 192, 193, 207, 207, 208, 218, 231, 236, 246, 247, 254, 254, 258, 259, 262, 275, 276, 278, 288, 301, 305, 331, 356], "q = (1/2, 1/2, 0)": [58, 74, 95, 96, 110, 111, 114, 118, 127, 133, 136, 137, 144, 154, 158, 162, 168, 169, 172, 179, 185, 185, 190, 202, 206, 211, 215, 220, 222, 227, 233, 238, 246, 250, 253, 259, 262, 272, 276, 278, 287, 295, 301, 323, 324], "q = (1/2, 1/2, 1/2)": [61, 71, 92, 95, 108, 111, 125, 127, 129, 132, 136, 140, 143, 150, 151, 159, 165, 165, 174, 175, 181, 185, 192, 203, 205, 214, 216, 220, 221, 224, 236, 240, 243, 250, 256, 262, 268, 276, 276, 282, 284, 289, 296, 323, 324], "q = (1, 0, 1/2)": [68, 70, 80, 85, 86, 87, 89, 96, 97, 102, 119, 127, 130, 144, 144, 152, 152, 152, 159, 160, 171, 175, 186, 190, 196, 214, 218, 224, 225, 246, 248, 252, 256, 258, 259, 262, 263, 269, 275, 278, 284, 299, 308, 326, 355]}, "dispersion_cm-1": {"(ζ, 0, 0)": {"ζ = 0": [0, 0, 0, 67, 86, 88, 94, 95, 113, 122, 125, 129, 139, 140, 143, 145, 149, 165, 166, 168, 169, 176, 180, 202, 208, 220, 221, 228, 234, 242, 246, 246, 248, 253, 255, 260, 263, 270, 275, 278, 281, 295, 312, 342, 355], "ζ = 1/2": [28, 39, 52, 68, 86, 89, 94, 105, 106, 112, 123, 127, 137, 142, 143, 146, 147, 162, 169, 170, 175, 176, 183, 199, 203, 211, 220, 224, 231, 238, 246, 247, 250, 256, 259, 259, 262, 269, 275, 278, 289, 293, 310, 337, 356], "ζ = 1": [54, 54, 72, 75, 78, 90, 98, 102, 113, 114, 118, 123, 125, 137, 142, 143, 150, 158, 170, 171, 180, 182, 192, 193, 207, 207, 208, 218, 231, 236, 246, 247, 254, 254, 258, 259, 262, 275, 276, 278, 288, 301, 305, 331, 356]}, "(0, ζ, 0)": {"ζ = 0": [0, 0, 0, 57, 86, 89, 93, 94, 113, 122, 125, 129, 137, 139, 140, 147, 149, 165, 166, 169, 173, 175, 180, 202, 206, 216, 220, 224, 228, 237, 242, 246, 249, 253, 253, 261, 263, 270, 272, 275, 295, 300, 332, 342, 347], "ζ = 1/2": [58, 76, 90, 98, 99, 111, 118, 120, 128, 135, 140, 142, 147, 153, 158, 159, 159, 171, 172, 178, 181, 184, 190, 198, 207, 216, 220, 220, 223, 225, 236, 237, 241, 249, 254, 261, 262, 274, 275, 276, 286, 294, 303, 323, 324], "ζ = 1": [54, 54, 72, 75, 78, 90, 98, 102, 113, 114, 118, 123, 125, 137, 142, 143, 150, 158, 170, 171, 180, 182, 192, 193, 207, 207, 208, 218, 231, 236, 246, 247, 254, 254, 258, 259, 262, 275, 276, 278, 288, 301, 305, 331, 356]}, "(0, 0, ζ)": {"ζ = 0": [0, 0, 0, 61, 86, 88, 93, 94, 113, 122, 125, 129, 137, 139, 140, 145, 152, 165, 168, 169, 174, 175, 180, 202, 207, 216, 220, 226, 228, 237, 242, 246, 248, 253, 259, 260, 263, 270, 275, 278, 292, 295, 312, 342, 357], "ζ = 1/4*": [24, 25, 51, 61, 69, 87, 98, 103, 113, 117, 125, 127, 133, 140, 144, 149, 151, 158, 162, 163, 172, 176, 179, 195, 211, 214, 222, 226, 236, 240, 242, 246, 248, 254, 259, 263, 263, 271, 275, 278, 290, 293, 309, 342, 357], "ζ = 1/2": [46, 46, 47, 48, 92, 96, 97, 101, 104, 114, 117, 126, 133, 139, 140, 142, 155, 158, 159, 163, 173, 175, 176, 198, 201, 213, 226, 227, 237, 244, 245, 246, 248, 252, 259, 263, 271, 275, 276, 278, 281, 293, 307, 342, 357]}}, "density_of_states": {"bin_width_cm-1": 20, "percent_of_modes": [0, 0, 2, 4, 5, 7, 8, 10, 9, 7, 8, 8, 10, 9, 6, 2, 3, 1, 0]}, "mean_frequency_cm-1": 192, "mean_frequency_by_element_cm-1": {"Ca": 175, "P": 219}, "debye_temperature_of_the_mean_frequency_K": 369, "widest_gap_cm-1": 0, "zero_point_energy_meV_per_atom": 35.8, "vibrational_free_energy_meV_per_atom": {"50 K": 35, "100 K": 33, "200 K": 17, "298 K": -10, "600 K": -133, "1000 K": -355}, "vibrational_entropy_J_per_K_mol_atoms": {"50 K": 2.3, "100 K": 8.9, "200 K": 21.2, "298 K": 30.1, "600 K": 46.8, "1000 K": 59.4}, "isochoric_heat_capacity_J_per_K_mol_atoms": {"50 K": 5.3, "100 K": 13.9, "200 K": 21.0, "298 K": 23.0, "600 K": 24.4, "1000 K": 24.8}, "isochoric_specific_heat_at_298_K_J_per_g_K": 0.632, "mean_on_site_force_constant_N_per_m": {"Ca": 83, "P": 98}, "rms_displacement_along_one_axis_at_298_K_Å": {"Ca": 0.109, "P": 0.105}, "rms_displacement_along_one_axis_at_0_K_Å": {"Ca": 0.054, "P": 0.055}, "rms_displacement_by_axis_at_298_K_Å": {"Ca": {"a": 0.115, "b": 0.106, "c": 0.107}, "P": {"a": 0.115, "b": 0.097, "c": 0.106}}}, "measured": ["Measured on Ca3P2 (phase not stated): heat capacity 23.262 J/(K·mol of atoms) (298.15 K).", "Measured on Ca3P2 (phase not stated): heat capacity 116.31 J/(mol K) (298.15 K).", "Measured on Ca3P2 (phase not stated): heat capacity 116.31 J/(mol K), or 23.262 J/(K·mol of atoms) (298.15 K).", "Measured on Ca3P2 (phase not stated): standard entropy 123.9 J/(mol K) (298 K)."], "structure": {"cell": {"a": 16.991, "b": 4.459, "c": 10.763, "beta": 98.31}, "sites": [["Ca", "2a", 0, 0, 0], ["Ca", "4i", 0.0278, 0, 0.6596], ["Ca", "4i", 0.2945, 0, 0.3728], ["Ca", "4i", 0.3265, 0, 0.0271], ["Ca", "4i", 0.3705, 0, 0.712], ["P", "4i", 0.1395, 0, 0.4831], ["P", "4i", 0.182, 0, 0.1369], ["P", "4i", 0.4666, 0, 0.186]], "relaxed_in": "r²SCAN+rVV10", "starting_structure": "a calculated one from the Open Quantum Materials Database"}, "ground_state": {"method": "r²SCAN+rVV10", "program": "dft", "energy_above_hull_meV_per_atom": 0, "magnetic_order": "none"}, "notes_on_the_results": {"notes": ["The zone's boundary is listed only where a wave doubles the cell. The softest mode there has 70% of its kinetic energy on Ca and 30% on P, and moves the atoms mostly along b. Ca moves furthest.", "The spectrum has no gap wider than 6 cm⁻¹."]}, "run_times": {"this_property": ["r²SCAN+rVV10 single point, 275 runs: from 8 s (15 atoms, 96 k-points) to 2.6 min (60 atoms, 24 k-points) on 16 vCPUs, summing to 4.5 h.", "r²SCAN DFPT permittivity and Born charges with their ground state (15 atoms, 48 k-points, further k-points of its own for the field's response): 29 s on 16 vCPUs (AMD EPYC).", "phonopy, phonon spectrum and thermal properties from given force constants (15 atoms): 12 s on 4 vCPUs (Intel Xeon).", "phonopy, phonon density of states from given force constants (15 atoms): 5 s on 4 vCPUs (Intel Xeon).", "phonopy, phonon dispersion from given force constants (15 atoms): 2 s on 4 vCPUs (Intel Xeon).", "Together these used 71 vCPU-hours."]}}